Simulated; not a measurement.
{"formula": "Ti2VIr", "space_group": "P4/mmm", "property": "Bader charges", "method": {"name": "r²SCAN, with Bader's analysis of the density", "program": "our DFT code", "known_error": "In our tests on over 100 crystals, our DFT code's and VASP's mean charges of an element differed by 0.01 e in the median, and by about 0.3 e at most, in perchlorates, where our DFT code's match a calculation with all the electrons."}, "notes": ["A Bader charge is not an oxidation state: in a salt it's usually smaller, and in an alloy it also counts how the atoms share the space.", "Our own script averages the atoms' charges, and gives any maximum of the density on a bond between two like atoms of a non-metal or metalloid to those atoms.", "Electrons between the atoms, as in an electride, count as an atom's unless the density has a maximum there.", "The values leave out spin–orbit coupling.", "The remaining notes are on the crystal's structure and ground state.", "r²SCAN can give a metal moments that are too large, or that the real one lacks, and can choose the wrong order."], "values": {"mean_charges_e": {"Ti": 1.17, "V": -0.48, "Ir": -1.86}, "mean_basin_volumes_Å3": {"Ti": 10.5, "V": 16.6, "Ir": 22.5}}, "structure": {"cell": {"a": 3.077, "c": 6.347}, "sites": [["Ti", "2g", 0, 0, 0.2518], ["V", "1c", 0.5, 0.5, 0], ["Ir", "1d", 0.5, 0.5, 0.5]], "relaxed_in": "r²SCAN", "starting_structure": "a calculated one from the Alexandria database"}, "ground_state": {"method": "r²SCAN", "program": "our DFT code", "energy_above_hull_meV_per_atom": 80, "magnetic_order": "antiferromagnetic"}, "notes_on_the_results": {"notes": ["The remaining notes are on the crystal's structure and ground state.", "The crystal lies 80 meV per atom above another structure of this formula, one from the Materials Project in space group Fm-3m."]}, "run_times": {"this_property": ["Our DFT code, r²SCAN single point with Bader charges (8 atoms, 720 k-points, spin-polarised): 59 s on 4 vCPUs (Intel Xeon)."]}}